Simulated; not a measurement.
{"formula": "Ca2Ir3As4", "space_group": "Fmmm", "property": "electric field gradients and quadrupole couplings", "method": {"name": "r²SCAN", "program": "dft", "known_error": "These runs use's own PAW data, which differ from the ground state's."}, "notes": ["The gradients are for atoms at rest. Vzz is the tensor's principal value of largest size. A coupling is the size of eQVzz/h, for the isotope's tabulated quadrupole moment Q (Stone, IAEA, INDC(NDS)-0833, 2021). A site's number counts its element's sites in the structure's order.", "Spin–orbit coupling is left out, which can move the gradients at and beside Ir. In our tests it moved some heavy elements' by next to nothing, and Bi's in Bi₂Se₃ by over half."], "caution": "Some of these results are doubtful; see the notes after them.", "structure": {"cell": {"a": 5.635, "b": 9.978, "c": 12.573}, "sites": [["Ca", "8i", 0, 0, 0.3662], ["Ir", "4a", 0, 0, 0], ["Ir", "8e", 0.25, 0.25, 0], ["As", "16m", 0, 0.16, 0.1478]], "relaxed_in": "r²SCAN", "starting_structure": "a calculated one from the Alexandria database"}, "values": {"sites": {"Ca": {"Vzz_1e21_V_per_m2": 1.17, "asymmetry": 0.14, "isotope": "43Ca", "quadrupole_coupling_size_MHz": 1.15, "highest_NQR_line_MHz": 0.247}, "Ir1": {"Vzz_1e21_V_per_m2": -24.3, "asymmetry": 0.19, "Vzz_axis": "along c", "isotope": "191Ir", "quadrupole_coupling_size_MHz": 478, "highest_NQR_line_MHz": 241}, "Ir2": {"Vzz_1e21_V_per_m2": 10.6, "asymmetry": 0.37, "Vzz_axis": "at 53° to its shortest bond (to As)", "isotope": "191Ir", "quadrupole_coupling_size_MHz": 210, "highest_NQR_line_MHz": 107}, "As": {"Vzz_1e21_V_per_m2": -13.8, "asymmetry": 0.14, "isotope": "75As", "quadrupole_coupling_size_MHz": 104, "highest_NQR_line_MHz": 52.2}}}, "ground_state": {"method": "r²SCAN", "program": "dft", "energy_above_hull_meV_per_atom": 121, "magnetic_order": "none"}, "notes_on_the_results": {"notes": ["By Löwdin's projections in the DFT code, Ir1's d orbitals hold 8.05 electrons, and dxy + dx²−y² − (dxz + dyz)/2 − dz² is −0.01, with z along the axis of Vzz; Ir2's d orbitals hold 8.03 electrons, and dxy + dx²−y² − (dxz + dyz)/2 − dz² is +0.21, with z along the axis of Vzz. These counts move charge from anions to cations, so they compare only between sites with like neighbours, and to about 0.03 electron. A positive imbalance makes Vzz more positive, but uneven p orbitals, which aren't counted, often outweigh it.", "The gradient at Ir1 and Ir2 is less sure than the known error says.", "At Ca and As, a coarser mesh of k-points may change the gradient by up to a quarter, or by 0.04 × 10²¹ V/m² where it is small."]}, "run_times": {"this_property": ["r²SCAN single point with electric field gradients (9 atoms, 2,700 k-points): 3.2 min on 4 vCPUs (Intel Xeon).", "r²SCAN single point with electric field gradients on a coarser k-mesh as a check (9 atoms, 1,296 k-points): 94 s on 4 vCPUs (Intel Xeon).", "r²SCAN single point (9 atoms, 500 k-points): 69 s on 4 vCPUs (Intel Xeon).", "Together these used 24 vCPU-minutes."]}}